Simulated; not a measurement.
{"formula": "K2ZnSnO4", "space_group": "I-4", "property": "effective masses", "method": {"name": "r²SCAN without spin–orbit coupling or phonons, as the bare bands' conductivity masses, averaged over each edge's carriers at 300 K", "program": "The DFT code and BoltzTraP2 26.3.1", "known_error": "In our tests against HSE06 with spin–orbit coupling, r²SCAN's mean masses were 8% off for the electrons of 12 semiconductors and 13% off for the holes of nine, which were mostly too light."}, "notes": ["A carrier's mass is the harmonic mean over directions.", "The distance to the next band is the least at one k-point, among the states within 0.1 eV of the edge.", "The remaining notes are on the crystal's structure and ground state.", "The gap of an oxide of Zn, Cd, In or tetravalent Sn in r²SCAN is often half the real one."], "values": {"electron_mass_mₑ": 0.41, "electron_masses_by_direction_mₑ": {"in the ab plane": 0.42, "along c": 0.38}, "electron_density_of_states_mass_mₑ": 0.4, "effective_density_of_conduction_states_at_300_K_per_cm3": 6.3e+18, "conduction_bottom_at": "Γ", "distance_to_the_next_conduction_band_eV": 4.18, "hole_mass_mₑ": 2.0, "hole_masses_by_direction_mₑ": {"in the ab plane": 2.9, "along c": 1.2}, "hole_density_of_states_mass_mₑ": 1.9, "effective_density_of_valence_states_at_300_K_per_cm3": 6.8e+19, "valence_top_at": "Γ", "distance_to_the_next_valence_band_eV": 0.42}, "structure": {"cell": {"a": 5.877, "c": 7.645}, "sites": [["K", "2a", 0, 0, 0], ["K", "2c", 0, 0.5, 0.25], ["Zn", "2b", 0, 0, 0.5], ["Sn", "2d", 0, 0.5, 0.75], ["O", "8g", 0.1505, 0.2561, 0.618]], "relaxed_in": "r²SCAN", "starting_structure": "a calculated one from the Alexandria database"}, "ground_state": {"method": "r²SCAN", "program": "dft", "energy_above_hull_meV_per_atom": 26, "magnetic_order": "none"}, "run_times": {"this_property": ["r²SCAN single point with band energies, 4 runs (8 atoms, 4×4×4 k-mesh): from 7 s (bands at 85 k-points) to 14 s (bands at 60 k-points) on 4 vCPUs, summing to 40 s.", "r²SCAN single point with band energies, 2 runs (8 atoms, 4×4×4 k-mesh, bands at 320 k-points): 6 to 13 s each on 16 vCPUs.", "BoltzTraP2, band interpolation and Boltzmann transport (8 atoms, 4 bands, 278 irreducible k-points): 16 s on 4 vCPUs (Intel Xeon).", "Together these used 8.8 vCPU-minutes."]}}